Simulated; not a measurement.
{"formula": "Y2Ir2Ag", "space_group": "Immm", "property": "orbital make-up of the electronic states", "method": {"name": "r²SCAN, with Löwdin's projections of the states", "program": "our DFT code", "known_error": "In our tests on 61 crystals, our DFT code and VASP agreed within 0.05 eV on a centre and 1 point on a share nine times in ten, but another choice of orbitals often changes a share by 10 to 60% of itself, and typically moves a centre by 0.1 eV, or by 0.3 for an early metal's d and 0.7 for a metal's p."}, "notes": ["Our DFT code projects the states on free atoms' orbitals, made orthogonal by Löwdin's method, and our own script averages over energy, so counts and shares are approximate.", "A shell's centre is the mean energy of the middle 80% of its filled states, over all its element's atoms, and its marks are the means around their 10% and 90% points. Its count includes its share of the bonds, so a formally empty shell has one too.", "Energies are from the Fermi level, and states are counted down to −12 eV, or −17 for Y 4d. A shell may have gaps between its marks, so its centre is a mean and needn't be a level. Weight in a distant band can pull a mark far out, and the centre too.", "Densities of states are of both spins, and are converged to about 5%, except beside narrow peaks and in dips. Those at the Fermi level are averaged over about 0.1 eV, so beside a steep edge they take in its tail.", "The rest of the states lies in shells that aren't named, such as most elements' outer s, or in no orbital, as between the atoms. Most metals' empty p shells aren't projected on, so their neighbours' counts and shares take in part of that weight.", "The d shell of Y is wide enough to take in part of the neighbours' states, so its weight in the filled states and at the Fermi level can be too high.", "These states are calculated without spin–orbit coupling, which would split Ir 5d."], "structure": {"cell": {"a": 4.428, "b": 5.823, "c": 8.043}, "sites": [["Y", "4i", 0, 0, 0.2902], ["Ir", "4g", 0, 0.286, 0], ["Ag", "2b", 0, 0.5, 0.5]], "relaxed_in": "r²SCAN", "starting_structure": "a calculated one from the Alexandria database"}, "values": {"filled_shells": {"Y 4d": {"electrons_per_atom": 2.0, "centre_eV": -2.67, "lower_mark_eV": -5.0, "upper_mark_eV": -0.7}, "Ir 5d": {"electrons_per_atom": 8.1, "centre_eV": -2.57, "lower_mark_eV": -4.4, "upper_mark_eV": -1.0}, "Ag 4d": {"electrons_per_atom": 9.7, "centre_eV": -5.03, "lower_mark_eV": -5.6, "upper_mark_eV": -3.2}}, "states_at_the_fermi_level_per_eV_per_atom": 0.49, "mean_states_per_eV_per_atom_in_ranges_from_the_fermi_level": {"−1.5 to 0 eV": 0.73, "−0.3 to 0 eV": 0.52, "0 to 0.3 eV": 0.44, "0 to 1.5 eV": 0.63}, "shares_at_the_fermi_level_percent": {"Ir 5d": 40, "Y 4d": 30, "Ag 4d": 4, "the rest": 25}, "states_at_the_fermi_level_per_eV_per_atom_of_its_element": {"Y 4d": 0.37, "Ir 5d": 0.49, "Ag 4d": 0.1}}, "ground_state": {"method": "r²SCAN", "program": "our DFT code", "energy_above_hull_meV_per_atom": 26, "magnetic_order": "none"}, "notes_on_the_results": {"notes": ["Within 1.5 eV of the Fermi level the density of states, per eV and atom and averaged over about 0.1 eV, is highest (1.41) at −1.25 eV. Within 1.5 eV of the Fermi level it is lowest (0.40) at +0.25 eV."]}, "run_times": {"this_property": ["Our DFT code, r²SCAN single point with density of states (5 atoms, 10×10×10 k-mesh, 19×19×19 k-mesh for the density of states): 28 s on 16 vCPUs (AMD EPYC)."]}}